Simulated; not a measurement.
{"material": "amorphous Hf₅₆Zr₁₉Ta₁₆Al₉ oxide", "family": "amorphous high-κ oxides", "design": {"base": "Hf", "second": "Ta", "second_percent": 16, "third": "Zr", "third_percent": 19, "fourth": "Al", "fourth_percent": 9, "nitrogen": 0}, "nominal_atomic_percent": {"Al": 2.97, "Hf": 18.45, "O": 67.05, "Ta": 5.27, "Zr": 6.26}, "method": "One cell of this glass, which learned potentials quenched from the melt and DFT then relaxed. One cell's values scatter about the glass's. Springs kept the hot anions from pairing. So fast a quench leaves more disorder than a real glass has, and the composition may really crystallise or unmix. VASP then calculated the cells in r²SCAN+rVV10 at one k-point, without spin. A cell counts as relaxed if no force is over 0.15 eV/Å. A learned potential proposes how the ions follow a strain or a field, and directions in which it slides are pinned. That can leave one cell's modulus a fifth too high. The moduli are Voigt's averages, an upper bound. Neighbours are counted within 1.32 times the cation's usual distance to its three nearest anions, and their means are over the cations. The mean bond length averages each kind of bond's median. The formation energy is from the elements' crystals and molecules, whose runs had their own cutoff and k-meshes, with no correction. The electrons' responses are plain r²SCAN's. The spectrum is of independent electrons on a finer mesh, with the empty bands raised by HSE06's shift. Tauc's line is fitted where α is 30,000 to 200,000 per cm, and no gap is given where it ends well below the cells' lowest transitions. The index is at 633 nm, from ε∞ in a finite field, with that spectrum's dispersion.", "check_against_measurements": {"summary": "Against measurements on dense films and bulk glasses of oxides and oxynitrides, this method's mean error, and its root-mean-square error in a change, were: density 1% low and 5% (45 cases); Young's modulus 18% low and 21% (29 cases); index 1% high and 3% (34 cases); dielectric constant κ 3% low and 37% (76 cases); Tauc gap 13% low and 23% (31 cases, and 1 with no value). Over amorphous materials of all sorts, they were 1% high and 2% for 50 bond lengths, and 1% high and 13% for 53 coordination numbers. No formation energy or thermal conductivity was compared.", "properties": {"density": {"bar": "met", "least_change_taken_as_resolved": "12%"}, "Young's modulus": {"bar": "missed, with an error in a change of 21% (23% among films), against a bar of 11% and 64% for predicting no change", "least_change_taken_as_resolved": "26%"}, "refractive index": {"bar": "missed, with an error in a change of 4.1% among films, against a bar of 3.5% and 19% for predicting no change", "least_change_taken_as_resolved": "7%"}, "dielectric constant κ": {"bar": "missed, with an error in a change of 37% (45% among films), against a bar of 15% and 90% for predicting no change", "least_change_taken_as_resolved": "57%"}, "Tauc gap": {"bar": "missed, with an error in a change of 23%, against a bar of 9% and 39% for predicting no change", "least_change_taken_as_resolved": "26%"}, "mean bond length": {"bar": "missed, with an error in a change of 2.7% among films, against a bar of 2% and 22% for predicting no change", "least_change_taken_as_resolved": "4%"}, "mean coordination number": {"bar": "missed, with an error in a change of 13% (15% among films), against a bar of 10% and 69% for predicting no change", "least_change_taken_as_resolved": "17%"}}}, "atoms_in_the_cell": {"Al": 3, "Hf": 18, "O": 65, "Ta": 5, "Zr": 6}, "density_g_per_cm3": 7.951, "youngs_modulus_gpa": 131.053, "mean_coordination": 6.094, "mean_bond_length_angstrom": 2.064, "formation_energy_ev_per_atom": -3.562, "static_dielectric_constant": 19.338, "refractive_index": 2.089, "tauc_gap_ev": 4.983, "bulk_modulus_gpa": 124.262, "shear_modulus_gpa": 49.483, "electronic_dielectric_constant": 4.228, "hse06_gap_between_levels_at_gamma_ev": 4.894, "failures": [], "structure_from_the_learned_potential": {"cubic_cell_side_angstrom": 10.673, "positions_angstrom": {"Al": [[4.878, 0.468, 9.567], [0.33, 8.523, 8.121], [1.781, 6.941, 0.256]], "Hf": [[0.139, 0.758, 9.852], [5.517, 9.804, 1.757], [1.468, 10.452, 6.259], [1.82, 5.608, 8.027], [4.084, 8.352, 4.391], [7.836, 1.585, 10.489], [1.563, 9.593, 2.797], [3.497, 1.634, 4.527], [2.647, 1.594, 1.16], [6.154, 2.527, 2.469], [4.8, 6.382, 0.07], [3.326, 4.654, 2.463], [2.415, 2.333, 8.115], [9.565, 0.737, 3.958], [7.456, 5.242, 1.504], [9.494, 5.835, 9.364], [10.453, 3.663, 1.652], [9.849, 9.014, 0.802]], "O": [[1.863, 3.496, 1.491], [2.401, 1.649, 6.181], [3.389, 6.561, 7.123], [3.057, 6.224, 1.191], [5.004, 8.287, 6.351], [9.114, 0.017, 0.198], [1.765, 7.912, 4.194], [0.104, 6.804, 7.885], [3.575, 9.166, 2.577], [3.248, 10.086, 5.205], [9.112, 4.154, 8.444], [0.92, 3.732, 7.81], [7.514, 7.167, 5.421], [8.353, 9.91, 5.032], [6.884, 6.451, 0.039], [6.973, 0.964, 6.62], [7.385, 6.514, 3.021], [10.245, 9.526, 6.9], [7.815, 3.691, 6.101], [9.302, 5.18, 0.571], [7.643, 8.846, 1.46], [4.005, 6.274, 4.153], [1.842, 1.954, 10.017], [2.511, 0.853, 3.029], [3.329, 4.117, 7.621], [0.96, 8.064, 1.348], [7.794, 1.785, 3.844], [6.468, 3.97, 3.921], [4.204, 2.749, 2.026], [0.677, 10.499, 4.458], [0.345, 9.348, 9.653], [5.39, 1.326, 4.092], [10.017, 4.852, 5.456], [9.673, 1.444, 5.918], [8.97, 4.441, 2.902], [5.25, 8.404, 0.441], [6.521, 10.535, 9.856], [0.912, 5.712, 9.981], [9.772, 9.551, 2.799], [1.744, 5.494, 5.862], [5.496, 7.593, 8.78], [5.262, 5.127, 1.661], [9.68, 7.043, 4.098], [4.331, 1.977, 8.795], [6.692, 0.827, 1.536], [5.742, 5.449, 6.783], [9.043, 7.788, 10.107], [9.832, 2.424, 0.116], [3.211, 3.658, 4.294], [7.883, 6.475, 8.201], [5.038, 2.993, 6.113], [1.018, 0.803, 7.989], [9.045, 0.863, 8.519], [1.09, 0.091, 1.082], [6.874, 2.588, 9.087], [1.156, 5.292, 2.995], [2.922, 7.29, 9.522], [5.914, 8.929, 3.594], [7.306, 3.244, 1.012], [4.815, 4.845, 9.57], [1.957, 8.788, 7.379], [10.407, 2.123, 2.871], [4.035, 10.03, 8.535], [7.558, 9.031, 7.782], [4.195, 0.414, 0.544]], "Ta": [[3.791, 8.284, 7.967], [6.707, 2.311, 5.362], [8.509, 10.472, 6.995], [6.622, 7.135, 7.056], [0.715, 6.294, 4.457]], "Zr": [[8.177, 5.227, 4.532], [8.046, 8.396, 3.608], [5.498, 3.641, 8.232], [7.094, 8.469, 9.974], [9.805, 3.357, 6.821], [3.913, 4.986, 5.738]]}}, "structure_relaxed_by_dft": {"cubic_cell_side_angstrom": 10.651, "positions_angstrom": {"Al": [[4.862, 0.475, 9.537], [0.328, 8.494, 8.098], [1.789, 6.938, 0.268]], "Hf": [[0.14, 0.751, 9.825], [5.49, 9.794, 1.749], [1.457, 10.423, 6.246], [1.834, 5.581, 8.017], [4.095, 8.339, 4.382], [7.827, 1.589, 10.47], [1.562, 9.575, 2.809], [3.489, 1.619, 4.524], [2.624, 1.59, 1.154], [6.132, 2.541, 2.446], [4.799, 6.369, 0.073], [3.323, 4.633, 2.448], [2.409, 2.317, 8.088], [9.543, 0.735, 3.937], [7.449, 5.236, 1.504], [9.484, 5.832, 9.352], [10.433, 3.674, 1.653], [9.846, 9.001, 0.807]], "O": [[1.855, 3.5, 1.468], [2.378, 1.646, 6.163], [3.401, 6.534, 7.126], [3.063, 6.214, 1.199], [4.993, 8.277, 6.339], [9.08, 0.0, 0.167], [1.758, 7.899, 4.199], [0.11, 6.774, 7.865], [3.575, 9.157, 2.574], [3.243, 10.079, 5.18], [9.089, 4.137, 8.45], [0.921, 3.723, 7.797], [7.496, 7.169, 5.411], [8.326, 9.902, 5.022], [6.878, 6.439, 0.035], [6.923, 0.939, 6.616], [7.357, 6.506, 3.021], [10.221, 9.497, 6.878], [7.801, 3.658, 6.094], [9.299, 5.169, 0.578], [7.634, 8.826, 1.455], [4.006, 6.266, 4.135], [1.833, 1.945, 9.988], [2.5, 0.851, 3.021], [3.328, 4.096, 7.583], [0.965, 8.044, 1.365], [7.779, 1.789, 3.812], [6.44, 3.965, 3.921], [4.181, 2.732, 1.999], [0.672, 10.494, 4.448], [0.354, 9.317, 9.631], [5.38, 1.316, 4.055], [9.992, 4.857, 5.464], [9.641, 1.423, 5.909], [8.952, 4.447, 2.919], [5.239, 8.381, 0.447], [6.495, 10.51, 9.843], [0.923, 5.712, 9.968], [9.747, 9.55, 2.797], [1.757, 5.485, 5.856], [5.491, 7.574, 8.768], [5.273, 5.078, 1.651], [9.655, 7.043, 4.088], [4.322, 1.979, 8.763], [6.667, 0.837, 1.523], [5.741, 5.435, 6.757], [9.04, 7.761, 10.096], [9.821, 2.408, 0.129], [3.2, 3.646, 4.27], [7.875, 6.451, 8.189], [5.021, 2.97, 6.079], [1.014, 0.788, 7.969], [9.026, 0.895, 8.494], [1.063, 0.076, 1.08], [6.844, 2.59, 9.084], [1.143, 5.276, 2.993], [2.93, 7.298, 9.523], [5.905, 8.921, 3.591], [7.331, 3.241, 1.022], [4.782, 4.842, 9.535], [1.951, 8.751, 7.353], [10.397, 2.127, 2.866], [4.005, 10.027, 8.503], [7.54, 9.007, 7.76], [4.171, 0.41, 0.533]], "Ta": [[3.78, 8.267, 7.961], [6.695, 2.282, 5.338], [8.49, 10.465, 6.97], [6.614, 7.135, 7.054], [0.699, 6.267, 4.464]], "Zr": [[8.141, 5.227, 4.544], [8.021, 8.38, 3.6], [5.485, 3.64, 8.197], [7.095, 8.459, 9.968], [9.78, 3.34, 6.835], [3.915, 4.97, 5.712]]}}, "run_times": ["melt and quench on the learned potential PET-MAD-S 1.6 (with VASP's single points, to correct its pressure), 6 runs (97 to 101 atoms): 5,547 to 7,593 s each on 4 vCPUs (AMD EPYC).", "r²SCAN+rVV10 relaxation in VASP, 6 runs (97 to 101 atoms): 370 to 2,360 s each on 16 vCPUs (AMD EPYC).", "r²SCAN response to a field in VASP, 4 runs (97 atoms): 1,478 to 2,136 s each on 16 vCPUs (AMD EPYC).", "r²SCAN+rVV10 force constants in VASP, 4 runs (97 atoms): 531 to 722 s each on 16 vCPUs (AMD EPYC, Intel Xeon).", "r²SCAN+rVV10 elastic constants in VASP, 6 runs (97 to 101 atoms): 627 to 1,049 s each on 16 vCPUs (AMD EPYC).", "HSE06 levels in VASP, 4 runs (97 atoms): 198 to 261 s each on 16 vCPUs (AMD EPYC, Intel Xeon).", "r²SCAN optical spectrum in VASP, 4 runs (97 atoms): 530 to 1,289 s each on 16 vCPUs (AMD EPYC)."]}